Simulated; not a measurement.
{"material": "Sc₃In on 4H-SiC(000-1)", "family": "contacts to silicon carbide", "design": {"semiconductor": "4H-SiC", "face": "(000-1)", "contact": "Sc3In"}, "name": "Sc₃In on 4H-SiC(000-1)", "semiconductor": "4H-SiC", "semiconductor_face": "(000-1)", "contact": "Sc3In", "contact_structure": "relaxed from COD 2310365", "contact_space_group": "P6_3/mmc", "spin": "none, so any magnetic order is left out", "terminating_element": null, "segregated_element": null, "method": "Periodic cells of alternating semiconductor and contact, each with two interfaces and its own orientation of the contact, which takes the strain. The learned potential PET-MAD chose each cell's endings and arrangement. Our DFT code then relaxed all but the semiconductor's middle in r²SCAN (PAW, 480 eV). A barrier joins r²SCAN's Fermi level to the bulk's HSE06 band edges through the electrostatic potential in that middle, with spin–orbit coupling in the valence edge. It is the named face's, and the interface energy is the mean of that face's and the opposite one's. The interface energy is against the bulk semiconductor and the strained contact, whose strain energy is the learned potential's, at the chemical potentials given, which are in the middle of any range that is left free, and against the pure element for any added atoms. That with no reservoir has each cell at the potentials that favour it least, of those that the two crystals allow. A relaxation has settled once its forces are under 0.12 eV/Å and the next step promises under 0.03 eV, or once they are under 0.35 eV/Å and two steps have gained under 0.03 eV.", "check_against_measurements": {"summary": "This method failed its comparison with measurements on such contacts. Against 8 published barriers of cleanly laid or reacted contacts on bare 6H-SiC, it was 0.39 eV off (root mean square), and 0.18 eV too high on average. Seven more, on oxygen-covered 3C-SiC, were 0.71 eV too low. Over all 15, the difference between two contacts was 0.51 eV off, which is worse than the 0.41 eV of predicting none, and had the right sign in only 12 of 23 pairs that differ by 0.2 eV or more. Most compounds, and interface energies, are unchecked. The calculated gaps are 0.11 to 0.14 eV under the measured ones in Hara's thesis (Kyoto University). So these values are this method's, and aren't known to be a real contact's.", "properties": {}}, "notes": ["on this polar face the barrier is rough, as the potential's slope in the semiconductor's middle is followed in a straight line to the face", "every interface is clean and at 0 K; the search lets the outer 3 to 4 Å of each crystal mix, which for a reactive metal can take up most or all of the contact, as that may be only 11 Å thick", "the search is short and can miss the lowest arrangement, and the barriers have no image lowering or band bending", "the k-mesh is shifted to leave out the zone's centre, so states at a band's very edge aren't sampled; a negative barrier means that the Fermi level lies in the band, and its size is rough", "VASP supplied the band edges' small steps from the k-mesh to the true extrema, and the spin–orbit shift", "the search could add or remove outer atoms, so the element that meets the contact needn't be the one that usually ends this face"], "electron_barrier_eV": 1.04, "hole_barrier_eV": 2.1, "hse06_band_gap_eV": 3.14, "interface_energy_J_per_m2": 0.41, "interface_energy_with_no_reservoir_J_per_m2": 0.64, "values_are": "means over the cells", "cells_without_a_result": 0, "barrier_standard_error_eV": 0.19, "barrier_standard_error_is": "from the 0.27 eV by which such a contact's cells usually scatter", "chemical_potentials_against_the_elements_eV": {"Si": -0.36, "C": -0.36, "Sc": -0.24, "In": -0.73}, "cells": [{"contact_face": "(0001)", "contact_strains_percent": [-4.4, -4.4], "area_angstrom2": 32.8, "formula": "C36In5Sc19Si36", "electron_barrier_eV": 0.91, "hole_barrier_eV": 2.23, "interface_energy_J_per_m2": 0.14, "rough_electron_barrier_at_the_opposite_face_eV": 1.11, "k_mesh": [6, 6, 1], "largest_force_eV_per_angstrom": 0.113, "relaxation_settled": true, "thickest_mixed_layer_angstrom": 0.0, "contact_atoms": 24, "contact_atoms_over_3.6_angstrom_from_the_semiconductors": 16, "structure_from_the_learned_potential": {"lattice_angstrom": [[6.152, 0.0, 0.0], [3.076, 5.327, 0.0], [3.069, 0.004, 38.039]], "species": ["Sc", "Sc", "Sc", "In", "In", "Sc", "Sc", "Sc", "Si", "Si", "Si", "Si", "C", "C", "C", "C", "Si", "Si", "Si", "Si", "C", "C", "C", "C", "Si", "Si", "Si", "Si", "C", "C", "C", "C", "Si", "Si", "Si", "Si", "C", "C", "C", "C", "Si", "Si", "Si", "Si", "C", "C", "C", "C", "Si", "Si", "Si", "Si", "C", "C", "C", "C", "Si", "Si", "Si", "Si", "C", "C", "C", "C", "Si", "Si", "Si", "Si", "C", "C", "C", "C", "Si", "Si", "Si", "Si", "C", "C", "C", "C", "Sc", "Sc", "Sc", "Sc", "In", "Sc", "Sc", "Sc", "In", "Sc", "Sc", "Sc", "In", "Sc", "Sc", "Sc"], "cartesian_positions_angstrom": [[4.63, 4.443, -15.322], [3.088, 1.776, -15.32], [7.702, 4.438, -15.32], [6.167, 1.776, -15.262], [3.088, 3.556, -12.83], [1.54, 0.895, -12.538], [6.161, 3.545, -12.537], [4.627, 0.894, -12.534], [6.154, 5.33, -10.39], [1.564, 2.68, -10.376], [4.59, 2.683, -10.374], [3.078, 5.302, -10.375], [4.615, 0.892, -9.795], [6.153, 3.554, -9.793], [1.539, 0.89, -9.793], [3.076, 3.556, -9.701], [4.613, 0.89, -7.878], [1.54, 0.89, -7.877], [6.152, 3.556, -7.877], [3.076, 3.555, -7.839], [6.152, 1.778, -7.27], [3.076, 1.772, -7.256], [7.683, 4.446, -7.256], [4.62, 4.446, -7.255], [3.076, 1.774, -5.351], [4.617, 4.443, -5.351], [6.152, 1.778, -5.356], [7.687, 4.443, -5.351], [4.615, 0.89, -4.725], [6.152, 3.552, -4.725], [1.537, 0.89, -4.725], [3.076, 3.553, -4.729], [4.614, 0.888, -2.832], [6.152, 3.552, -2.832], [1.538, 0.888, -2.832], [3.076, 3.552, -2.832], [0.0, 0.0, -2.209], [7.69, 2.664, -2.209], [6.152, 5.327, -2.209], [4.614, 2.664, -2.209], [0.0, 0.0, -0.315], [7.69, 2.664, -0.315], [6.152, 5.327, -0.315], [4.614, 2.664, -0.315], [4.614, 0.888, 0.315], [6.152, 3.552, 0.315], [1.538, 0.888, 0.315], [3.076, 3.552, 0.315], [4.614, 0.888, 2.203], [6.152, 3.552, 2.203], [1.538, 0.888, 2.203], [3.076, 3.552, 2.203], [3.076, 1.776, 2.826], [4.614, 4.44, 2.826], [6.152, 1.776, 2.826], [7.69, 4.44, 2.826], [3.076, 1.775, 4.717], [4.614, 4.439, 4.717], [6.152, 1.775, 4.717], [7.69, 4.439, 4.717], [4.613, 0.888, 5.357], [6.151, 3.551, 5.356], [1.538, 0.887, 5.357], [3.076, 3.55, 5.356], [6.151, 3.549, 7.23], [1.537, 0.886, 7.233], [4.613, 0.886, 7.232], [3.075, 3.549, 7.232], [-0.001, -0.003, 7.858], [4.614, 2.662, 7.865], [7.688, 2.662, 7.865], [3.075, -0.004, 7.865], [0.001, -0.001, 9.741], [4.621, 2.666, 9.749], [7.685, 2.666, 9.749], [6.153, 5.32, 9.749], [4.621, 0.883, 10.413], [3.076, 3.557, 10.413], [1.533, 0.884, 10.414], [6.152, 3.551, 10.443], [3.081, 1.774, 12.012], [4.61, 4.441, 12.114], [6.157, 1.766, 12.116], [7.701, 4.44, 12.116], [6.16, 3.557, 14.748], [4.607, 0.901, 14.763], [1.561, 0.903, 14.767], [3.084, 3.538, 14.766], [3.084, 1.779, 17.434], [7.687, 4.44, 17.413], [6.158, 1.792, 17.415], [4.63, 4.437, 17.415], [6.162, 3.557, 20.066], [4.614, 0.9, 20.069], [3.083, 3.546, 20.071], [1.556, 0.899, 20.073]]}, "structure_relaxed_in_r2scan": {"lattice_angstrom": [[6.152, 0.0, 0.0], [3.076, 5.327, 0.0], [3.076, -0.001, 38.081]], "species": ["Sc", "Sc", "Sc", "In", "In", "Sc", "Sc", "Sc", "Si", "Si", "Si", "Si", "C", "C", "C", "C", "Si", "Si", "Si", "Si", "C", "C", "C", "C", "Si", "Si", "Si", "Si", "C", "C", "C", "C", "Si", "Si", "Si", "Si", "C", "C", "C", "C", "Si", "Si", "Si", "Si", "C", "C", "C", "C", "Si", "Si", "Si", "Si", "C", "C", "C", "C", "Si", "Si", "Si", "Si", "C", "C", "C", "C", "Si", "Si", "Si", "Si", "C", "C", "C", "C", "Si", "Si", "Si", "Si", "C", "C", "C", "C", "Sc", "Sc", "Sc", "Sc", "In", "Sc", "Sc", "Sc", "In", "Sc", "Sc", "Sc", "In", "Sc", "Sc", "Sc"], "cartesian_positions_angstrom": [[4.602, 4.433, -15.342], [3.075, 1.794, -15.338], [7.705, 4.43, -15.338], [6.15, 1.775, -15.316], [3.084, 3.557, -12.927], [1.532, 0.899, -12.543], [6.158, 3.541, -12.543], [4.626, 0.895, -12.541], [6.153, 5.329, -10.364], [1.55, 2.671, -10.395], [4.605, 2.672, -10.396], [3.078, 5.317, -10.396], [4.614, 0.889, -9.77], [6.153, 3.554, -9.769], [1.541, 0.889, -9.769], [3.077, 3.553, -9.724], [4.614, 0.888, -7.871], [1.54, 0.888, -7.871], [6.152, 3.554, -7.871], [3.077, 3.552, -7.858], [6.153, 1.776, -7.257], [3.077, 1.774, -7.246], [7.688, 4.442, -7.246], [4.617, 4.442, -7.245], [3.077, 1.774, -5.351], [4.616, 4.441, -5.35], [6.152, 1.776, -5.355], [7.689, 4.441, -5.351], [4.615, 0.889, -4.721], [6.153, 3.551, -4.721], [1.538, 0.889, -4.721], [3.076, 3.552, -4.722], [4.614, 0.888, -2.832], [6.152, 3.552, -2.832], [1.538, 0.888, -2.832], [3.076, 3.552, -2.832], [0.0, 0.0, -2.209], [7.69, 2.664, -2.209], [6.152, 5.327, -2.209], [4.614, 2.664, -2.209], [0.0, 0.0, -0.315], [7.69, 2.664, -0.315], [6.152, 5.327, -0.315], [4.614, 2.664, -0.315], [4.614, 0.888, 0.315], [6.152, 3.552, 0.315], [1.538, 0.888, 0.315], [3.076, 3.552, 0.315], [4.614, 0.888, 2.203], [6.152, 3.552, 2.203], [1.538, 0.888, 2.203], [3.076, 3.552, 2.203], [3.076, 1.776, 2.826], [4.614, 4.44, 2.826], [6.152, 1.776, 2.826], [7.69, 4.44, 2.826], [3.076, 1.776, 4.719], [4.614, 4.44, 4.72], [6.152, 1.776, 4.72], [7.69, 4.44, 4.72], [4.614, 0.889, 5.353], [6.152, 3.552, 5.353], [1.54, 0.889, 5.354], [3.077, 3.551, 5.353], [6.152, 3.552, 7.238], [1.538, 0.887, 7.24], [4.615, 0.887, 7.24], [3.076, 3.552, 7.239], [0.001, -0.0, 7.854], [4.616, 2.665, 7.865], [7.689, 2.665, 7.865], [3.077, -0.002, 7.865], [0.001, -0.0, 9.74], [4.619, 2.666, 9.754], [7.685, 2.667, 9.754], [6.153, 5.321, 9.755], [4.623, 0.884, 10.401], [3.077, 3.56, 10.401], [1.532, 0.884, 10.402], [6.153, 3.552, 10.436], [3.075, 1.774, 12.002], [4.612, 4.44, 12.109], [6.152, 1.773, 12.11], [7.69, 4.439, 12.113], [6.153, 3.552, 14.77], [4.58, 0.907, 14.753], [1.573, 0.907, 14.754], [3.076, 3.512, 14.753], [3.076, 1.775, 17.446], [7.67, 4.427, 17.394], [6.153, 1.806, 17.396], [4.641, 4.425, 17.396], [6.158, 3.555, 20.074], [4.588, 0.906, 20.085], [3.079, 3.52, 20.085], [1.561, 0.901, 20.086]]}}, {"contact_face": "(10-10)", "contact_strains_percent": [2.9, -4.4], "area_angstrom2": 32.8, "formula": "C34In6Sc19Si32", "electron_barrier_eV": 1.17, "hole_barrier_eV": 1.97, "interface_energy_J_per_m2": 0.68, "rough_electron_barrier_at_the_opposite_face_eV": 0.84, "k_mesh": [6, 4, 1], "largest_force_eV_per_angstrom": 0.089, "relaxation_settled": true, "thickest_mixed_layer_angstrom": 0.0, "contact_atoms": 25, "contact_atoms_over_3.6_angstrom_from_the_semiconductors": 17, "structure_from_the_learned_potential": {"lattice_angstrom": [[4.614, 2.664, 0.0], [-3.076, 5.327, 0.0], [-1.288, 0.34, 37.832]], "species": ["In", "Sc", "In", "Sc", "Sc", "Sc", "Sc", "C", "C", "Si", "Si", "Si", "C", "C", "C", "Si", "C", "Si", "Si", "Si", "Si", "C", "C", "C", "C", "Si", "Si", "Si", "Si", "C", "C", "C", "C", "Si", "Si", "Si", "Si", "C", "C", "C", "C", "Si", "Si", "Si", "Si", "C", "C", "C", "C", "Si", "Si", "Si", "Si", "C", "C", "C", "C", "Si", "Si", "Si", "Si", "C", "C", "C", "C", "Si", "Si", "Si", "Si", "C", "C", "C", "C", "Sc", "Sc", "Sc", "In", "In", "Sc", "Sc", "Sc", "Sc", "Sc", "In", "Sc", "Sc", "In", "Sc", "Sc", "Sc", "Sc"], "cartesian_positions_angstrom": [[2.481, 3.892, -13.85], [1.14, 6.678, -13.512], [-1.125, 5.339, -12.308], [-0.19, 2.055, -11.753], [1.334, 4.582, -10.557], [2.816, 1.96, -10.027], [-1.638, 4.324, -9.831], [-1.114, 1.894, -9.735], [0.091, 2.853, -9.691], [1.428, 6.203, -7.92], [3.136, 3.748, -7.89], [0.107, 3.431, -7.843], [3.045, 1.881, -7.332], [-1.511, 4.361, -7.337], [1.526, 4.462, -7.242], [-1.542, 6.197, -7.882], [0.053, 1.736, -7.127], [-0.013, 7.134, -5.383], [0.013, 1.761, -5.291], [1.53, 4.451, -5.34], [-1.533, 4.421, -5.39], [1.528, 6.234, -4.754], [1.559, 0.87, -4.734], [3.064, 3.559, -4.715], [-0.001, 3.552, -4.722], [1.538, 6.215, -2.832], [1.538, 0.888, -2.832], [3.076, 3.552, -2.832], [0.0, 3.552, -2.832], [3.076, 5.327, -2.209], [0.0, 5.327, -2.209], [0.0, 0.0, -2.209], [1.538, 2.664, -2.209], [3.076, 5.327, -0.315], [0.0, 5.327, -0.315], [0.0, 0.0, -0.315], [1.538, 2.664, -0.315], [1.538, 6.215, 0.315], [1.538, 0.888, 0.315], [3.076, 3.552, 0.315], [0.0, 3.552, 0.315], [1.538, 6.215, 2.203], [1.538, 0.888, 2.203], [3.076, 3.552, 2.203], [0.0, 3.552, 2.203], [0.0, 7.103, 2.826], [0.0, 1.776, 2.826], [1.538, 4.44, 2.826], [-1.538, 4.44, 2.826], [0.0, 7.103, 4.715], [0.0, 1.776, 4.722], [1.536, 4.438, 4.72], [-1.536, 4.438, 4.722], [1.535, 6.214, 5.351], [1.541, 0.889, 5.353], [3.073, 3.549, 5.351], [0.001, 3.551, 5.365], [1.533, 6.212, 7.23], [3.072, 3.546, 7.23], [1.548, 0.891, 7.234], [-0.003, 3.548, 7.254], [-3.062, 5.333, 7.829], [3.062, 5.317, 7.847], [1.539, 2.657, 7.883], [-0.003, 5.328, 7.884], [0.007, 0.002, 9.707], [3.024, 5.295, 9.734], [1.549, 2.695, 9.792], [0.036, 5.317, 9.793], [-0.048, 3.521, 10.395], [3.112, 3.525, 10.404], [1.535, 6.257, 10.404], [-1.518, 6.224, 10.498], [-0.066, 1.793, 11.987], [-1.552, 4.369, 11.989], [0.03, 7.116, 12.178], [1.399, 4.353, 13.096], [-2.587, 5.603, 14.659], [-1.049, 2.94, 14.753], [2.046, 2.9, 15.579], [0.468, 5.638, 15.588], [-0.258, 1.584, 17.458], [-1.82, 4.297, 17.466], [-0.27, 6.936, 18.415], [1.268, 4.273, 18.438], [-2.571, 5.604, 20.212], [-1.041, 2.938, 20.27], [0.49, 5.616, 21.27], [2.043, 2.943, 21.269], [-1.763, 4.253, 23.068], [-0.228, 1.612, 22.998]]}, "structure_relaxed_in_r2scan": {"lattice_angstrom": [[4.614, 2.664, 0.0], [-3.076, 5.327, 0.0], [-1.076, 0.527, 37.882]], "species": ["In", "Sc", "In", "Sc", "Sc", "Sc", "Sc", "C", "C", "Si", "Si", "Si", "C", "C", "C", "Si", "C", "Si", "Si", "Si", "Si", "C", "C", "C", "C", "Si", "Si", "Si", "Si", "C", "C", "C", "C", "Si", "Si", "Si", "Si", "C", "C", "C", "C", "Si", "Si", "Si", "Si", "C", "C", "C", "C", "Si", "Si", "Si", "Si", "C", "C", "C", "C", "Si", "Si", "Si", "Si", "C", "C", "C", "C", "Si", "Si", "Si", "Si", "C", "C", "C", "C", "Sc", "Sc", "Sc", "In", "In", "Sc", "Sc", "Sc", "Sc", "Sc", "In", "Sc", "Sc", "In", "Sc", "Sc", "Sc", "Sc"], "cartesian_positions_angstrom": [[2.291, 3.696, -13.735], [0.971, 6.498, -13.482], [-1.328, 5.206, -12.332], [-0.258, 2.072, -11.762], [1.336, 4.595, -10.562], [2.745, 1.94, -10.086], [-1.588, 4.339, -9.786], [-1.124, 1.926, -9.708], [0.124, 2.858, -9.705], [1.435, 6.199, -7.93], [3.158, 3.759, -7.904], [0.13, 3.441, -7.86], [3.06, 1.883, -7.32], [-1.5, 4.376, -7.337], [1.548, 4.46, -7.24], [-1.529, 6.219, -7.892], [0.065, 1.752, -7.124], [-0.005, 7.14, -5.38], [0.019, 1.768, -5.294], [1.539, 4.452, -5.344], [-1.527, 4.424, -5.397], [1.535, 6.234, -4.749], [1.563, 0.874, -4.729], [3.073, 3.564, -4.708], [0.007, 3.558, -4.717], [1.538, 6.215, -2.832], [1.538, 0.888, -2.832], [3.076, 3.552, -2.832], [0.0, 3.552, -2.832], [3.076, 5.327, -2.209], [0.0, 5.327, -2.209], [0.0, 0.0, -2.209], [1.538, 2.664, -2.209], [3.076, 5.327, -0.315], [0.0, 5.327, -0.315], [0.0, 0.0, -0.315], [1.538, 2.664, -0.315], [1.538, 6.215, 0.315], [1.538, 0.888, 0.315], [3.076, 3.552, 0.315], [0.0, 3.552, 0.315], [1.538, 6.215, 2.203], [1.538, 0.888, 2.203], [3.076, 3.552, 2.203], [0.0, 3.552, 2.203], [0.0, 7.103, 2.826], [0.0, 1.776, 2.826], [1.538, 4.44, 2.826], [-1.538, 4.44, 2.826], [-0.003, 7.101, 4.717], [-0.002, 1.774, 4.723], [1.534, 4.436, 4.721], [-1.54, 4.438, 4.723], [1.533, 6.213, 5.35], [1.539, 0.888, 5.352], [3.072, 3.547, 5.35], [-0.002, 3.55, 5.359], [1.527, 6.212, 7.236], [3.068, 3.542, 7.236], [1.539, 0.887, 7.24], [-0.007, 3.546, 7.254], [-3.068, 5.331, 7.846], [3.058, 5.316, 7.846], [1.534, 2.656, 7.876], [-0.008, 5.326, 7.876], [-0.017, -0.012, 9.738], [3.011, 5.288, 9.729], [1.539, 2.683, 9.779], [0.019, 5.316, 9.779], [-0.058, 3.516, 10.376], [3.081, 3.524, 10.397], [1.519, 6.231, 10.397], [-1.528, 6.219, 10.468], [-0.09, 1.76, 11.954], [-1.593, 4.366, 11.954], [0.016, 7.11, 12.248], [1.389, 4.352, 13.144], [-2.549, 5.628, 14.663], [-1.017, 2.962, 14.684], [2.082, 2.942, 15.61], [0.514, 5.648, 15.618], [-0.226, 1.61, 17.451], [-1.79, 4.306, 17.474], [-0.247, 6.949, 18.446], [1.294, 4.291, 18.522], [-2.56, 5.601, 20.205], [-1.02, 2.946, 20.304], [0.516, 5.605, 21.376], [2.04, 2.938, 21.367], [-1.729, 4.281, 23.097], [-0.214, 1.622, 22.998]]}}], "notes_on_the_results": {"notes": ["the search could add or remove atoms at the chemical potentials given, as if from a reservoir, and the interface energy includes what that gained; had the two crystals been their only source, with pure elements left over, the same cells would give 0.64 J/m², or less if those elements reacted in turn"]}, "run_times": ["structure search with the learned potential PET-MAD, 2 runs (91 to 96 atoms): 508 to 668 s each on 16 vCPUs (AMD EPYC).", "r²SCAN relaxation in our DFT code, 2 runs (91 to 96 atoms): 111 to 177 s each on 16 vCPUs (AMD EPYC).", "r²SCAN single point in our DFT code (96 atoms): 444 s on 16 vCPUs (Intel Xeon).", "r²SCAN single point in our DFT code (91 atoms): 48 s on 16 vCPUs (AMD EPYC)."]}